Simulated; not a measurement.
{"film": "amorphous In–Ge oxide (In:Ge = 5:1)", "defect": "one H in an oxygen vacancy", "series": "Single H atoms in oxygen vacancies in amorphous In–Ge oxide (In:Ge = 5:1), from site to site", "method": "Plane-wave PAW DFT in our DFT code, at the one k-point (¼, ¼, ¼) and at the film's own fixed lattice. r²SCAN found the structures, with the middle of a smooth cutoff at 330 eV in the searches and then at 540 eV. HSE06, DD-PBE0 and HISS are single points at those structures, at 510 eV. DD-PBE0 has 1/ε∞ = 0.26 of exact exchange, by the film's calculated ε∞, and HISS is a double range-separated hybrid. An even number of electrons was relaxed without spin, and then tested for a lower magnetic state in r²SCAN, but in the hybrids only at saddles with a narrow gap. \"HSE06, relaxed\" is no single point, but has each structure converged again in HSE06. At each charge DFT relaxed starting structures about the site, and for a full shell that stayed there a learned potential proposed more. The lowest form at the site was taken, which needn't be the lowest in the cell. Where hops were searched, it then settled, step by step, into any lower minimum that it reaches with its electrons kept, either over less than 0.2 eV or, if that minimum is no hop away, by a way no higher than its lowest hop. Values are for the settled form unless they say otherwise. Only forms with the H on metal were searched, and a hydroxyl beside trapped electrons may lie lower, as one did by 1.1 eV in r²SCAN in a cell of amorphous SnO₂. Further electrons count as the defect's if a metal within 4.2 Å of the H has a good share of them, so their trap may be a new bond beside it. Some starts at −1 moved metals, an O or the H by 1 to 3 Å to make room for one, and how fast such a form arises is unknown. The learned potential followed up only the first round of those starts, and only where that gave a new or lower form. A formation energy has the Fermi level at the conduction edge, counts O from ½O₂ and H from ½H₂ at rest, and has Kumagai and Oba's correction for a charge's images. A level (q/q′) is the Fermi level at which those charges tie. Levels are counted from the same method's conduction edge in the perfect cell, with its atoms at rest, so a negative one is in the gap and a positive one in the band. That edge is at Γ, from a 2×2×2 mesh. Electrons that spread over more than a quarter of the atoms are the band's, and give no value. Atoms' shares and charges, lengths and harmonic wavenumbers are r²SCAN's. A free energy adds the ideal gas and three modes for each atom that comes or goes, and no other change in the film's vibrations or edges. To see whether the glass itself had relaxed, each full shell's form was undone, with any missing O put back in the best of up to 25 holes. A form one hop away wasn't, and may include such a gain. It's the end of one of the lowest few hops, and others may end lower. A metal counts as bonded to O and to H within 2.65 and 2.45 Å for In and 2.35 and 2.1 Å for Ge. A bond to O is broken or made if it passes that by 0.15 Å on both sides. Coordinates are in Å from the O, the vacant site, the H or the middle of two H.", "film's_making": "The film is modelled by 6 cubic and periodic cells of 155 atoms, with no surface and no hydrogen of their own. They're fully oxidised (In at +3, Ge at +4), so no cation dopes them, and they have no carriers. A learned potential cooled each from a melt, at 30 K/ps from 1,900 to 700 K, at no pressure. Its cations began mixed at random, and cells so small can't show whether they would separate. 1 more of this film's cells was dropped for beginning to crystallise. r²SCAN relaxed the cells to zero pressure, though a cube keeps a shear stress, mostly of 1 to 2 GPa, and aged them: it put a vacancy (neutral, and +2) or a proton at each O, or a hydride beside each metal atom, relaxed, undid that and relaxed again, and kept forms that were over 0.04 eV lower with no O–O or metal–metal bond. A wider search can still find lower ones. A sputtered or ALD film isn't made so, and its structure may differ.", "known_errors": "A random sample of defects was repeated, across some tens of amorphous oxides of In or Sn with various other cations. At the same structures, 34 r²SCAN levels differed in VASP by 0.03 eV, and 70 formation energies by 0.05 (root mean squares; 2 and 4% of the gap). From each method's conduction edge, 136 levels lay on average 0.53 eV higher in r²SCAN than in the RPA with G₀W₀'s edge, and 0.38 higher in HSE06 (20 and 14% of G₀W₀'s gap). DD-PBE0's and HISS's differed from the RPA's by 2 and 4% of it (root mean squares), though their gaps are 19 and 23% wider. None of those was a one-electron level, or that of a hydroxyl's own search. The following tests are of the same methods in amorphous In–Ga–Zn oxides, and not in this film. At 34 sites r²SCAN's search was repeated with twice the effort and another seed. Of their 60 forms, 49 kept their energy within 0.05 eV. Seven came out lower, by up to 0.4 eV (about 30% of r²SCAN's gap), and four higher, by up to 0.75. Forms in five compositions were relaxed again in cells eight times as large, in r²SCAN at the lower cutoff and with no new search. Some bare vacancies then gave their electrons to the band, and fell by 0.4 to 1.5 eV (30% of r²SCAN's gap or more), so the small cell can hold forms that a film wouldn't. They were all three neutral ones whose filled level lay within 0.3 eV of the conduction edge, three of 13 from there to 0.7, and seven of nine at +1 within 0.6, but none of 13 deeper forms. With electrons kept at the defect, 39 levels moved by 0.05 eV (root mean square; 4% of that gap), and 81 formation energies by 0.06, but 20 others, in which more than five atoms move over 0.5 Å, by 0.18 (15%). Those tests were made before starts that rearrange the film were added at −1. With about twice the starts, that form's energy then stayed within 0.05 eV at 11 of 16 sites, fell at two, by up to 0.7 eV (about half of r²SCAN's gap), and rose at three, by up to 0.5. In cells eight times as large, 20 forms with two electrons trapped beside one H were relaxed again too. Five of the nine whose filled level lay over r²SCAN's conduction edge or within 0.3 eV of it gave them to the band, but none of 11 deeper ones. With their electrons kept, their levels moved by 0.05 eV (root mean square; 3% of r²SCAN's gap).", "lab_check": "Nothing that this method gives for defects in this film has been checked against measurements. Against six measured amorphous oxides with Sn or Mg, HSE06's gaps were on average 31% too narrow, and HISS's and DD-PBE0's 12 and 15% off (root mean squares). What follows is of the same method in oxides of In, Ga and Zn alone. We found no measured thermodynamic level or formation energy of this defect in an amorphous film, so those and their trends with composition are unchecked. In crystalline ZnO, r²SCAN makes H on an O site a shallow donor, as is observed. Five of hydrogen's harmonic wavenumbers in crystalline ZnO and In₂O₃ were 5.3% from measured ones in r²SCAN (root mean square, with the stretches' anharmonicity taken out), which just misses our bar of 5%. This defect's two were 8% low and 5% high. HSE06's gap of amorphous InGaZnO₄ is 21% under measured ones, and DD-PBE0's and HISS's are 8 to 9% over.", "cell": {"atoms": "In50 Ge10 O95", "side_Å": 12.81, "film's_density_g/cm³": 6.45}, "site": "cell 3, site 142 (In3), an O that was chosen at random, apart from its cell's others", "that_O_in_the_perfect_film": {"its_metals_(and_how_many_O_each_has)": "In at 2.05 Å (5 O), In at 2.10 Å (6 O), In at 2.14 Å (5 O)", "Bader_charge_e": -1.27, "electron's_potential_energy_over_the_mean_at_O_eV": 0.53, "atoms_within_3.5_Å_xyz": "O 0.00 0.00 0.00; In 0.43 1.93 -0.54; In -0.28 -1.84 -0.97; In 1.73 -0.63 1.09; O 2.42 1.37 0.64; O 2.06 -1.98 -0.53; O -0.20 -2.87 0.99; O 0.49 -0.85 2.90; O -1.12 2.30 -1.98; O -2.36 -1.97 -1.21; O 0.44 3.13 1.19; O 0.44 -1.62 -2.94"}, "cell's_gap_eV": {"r²SCAN": 1.35, "HSE06": 2.29, "DD-PBE0": 3.08, "HISS": 3.17, "HSE06, relaxed": 2.35}, "calculated_static_permittivity_in_the_correction": 15.0, "charges": [{"charge": "+1", "starting_structures": "27", "hydrogen_is": "H on metal", "hydrogen": [{"nearest_O_Å": 2.87, "its_metals": "In at 1.88 Å (4 O), In at 2.06 Å (5 O)", "Bader_charge_e": -0.46}], "from_the_chosen_site_Å": 0.36, "film's_change": {"furthest_move": "In by 0.31 Å"}, "atoms_within_3.5_Å_xyz": "H 0.00 0.00 0.00; In 0.55 1.77 -0.26; In -0.11 -1.95 -0.64; In 2.13 -0.86 1.54; O 2.46 1.14 0.94; O -1.01 2.18 -1.67; O 2.14 -2.01 -0.17; O -2.19 -2.01 -0.89; O 0.66 -1.71 -2.59; O -0.06 -2.92 1.29; O 0.61 -0.83 3.05; O 0.59 3.01 1.43; O 1.88 2.28 -1.81", "H's_wavenumbers_cm⁻¹": [1369, 650, 633], "formation_energy_eV": {"r²SCAN": 2.73, "HSE06": 2.79, "DD-PBE0": 3.15, "HISS": 3.46, "HSE06, relaxed": 2.84}, "of_which_the_images'_correction_in_r²SCAN_eV": 0.11, "a_lower_form_one_hop_away": {"hop": "from H on metal to a hydroxyl", "barrier_in_r²SCAN_eV": 1.38, "formation_energy_eV": {"r²SCAN": 2.04, "HSE06": 1.99, "DD-PBE0": 2.36, "HISS": 2.78, "HSE06, relaxed": 2.04}}, "to_add_for_a_free_energy_eV": {"for its H, against 0.05 bar of H₂": {"100 °C": 0.28, "250 °C": 0.4}, "note": "Those two gases can't be in equilibrium together. In H₂, water sets a far lower potential for O, which wasn't calculated."}}, {"charge": "0", "starting_structures": "10, of which 7 gave electrons to the conduction band", "hydrogen_is": "H on metal", "hydrogen": [{"nearest_O_Å": 2.893, "its_metals": "In at 1.85 Å (4 O), In at 2.04 Å (5 O)", "Bader_charge_e": -0.46}], "trapped_electrons": {"of_the_highest_filled_level": "Ge with 3 O has 37% (and gains 0.64 e)"}, "from_the_chosen_site_Å": 0.51, "film's_change": {"furthest_move": "Ge by 1.78 Å", "move_over_0.5_Å": "1 Ge, 2 O and 1 In", "bonds_broken": "1 In–O and 1 Ge–O", "bonds_made": "2 In–O"}, "trapped_electrons'_Kohn–Sham_level_eV": {"r²SCAN": -0.6, "HSE06": -1.26, "DD-PBE0": -2.02, "HISS": -2.02, "HSE06, relaxed": -1.29}, "formation_energy_eV": {"r²SCAN": 5.21, "HSE06": 5.23, "DD-PBE0": 5.26, "HISS": 5.69, "HSE06, relaxed": 5.24}}, {"charge": "−1", "starting_structures": "66, of which 35 gave electrons to the conduction band and 3 trapped their charge elsewhere in the film", "hydrogen_is": "H on metal", "hydrogen": [{"nearest_O_Å": 2.726, "its_metals": "In at 1.81 Å (4 O), In at 2.39 Å (4 O), In at 2.40 Å (5 O)", "Bader_charge_e": -0.45}], "trapped_electrons": {"of_the_highest_filled_level": "In with 3 O has 31% (and gains 0.84 e), In with 4 O has 8% (and gains 0.31 e)", "closest_of_those_metals": "In–In at 2.93 Å, against 3.56 in the perfect film"}, "from_the_chosen_site_Å": 0.28, "film's_change": {"furthest_move": "O by 1.62 Å", "move_over_0.5_Å": "2 O and 1 In", "bonds_broken": "3 In–O", "bonds_made": "3 In–O"}, "atoms_within_3.5_Å_xyz": "H 0.00 0.00 0.00; In 0.46 1.71 -0.36; In -0.81 -2.11 -0.78; In 1.77 -1.01 1.27; O 2.39 1.04 0.80; O 0.17 -2.53 1.11; O -1.08 2.13 -1.81; O 2.32 -2.11 -0.43; O 0.10 -1.80 -2.68; O 0.52 -0.90 3.10; O 0.53 2.96 1.34; O 1.79 2.21 -1.92", "H's_wavenumbers_cm⁻¹": [1479, 687, 493], "trapped_electrons'_Kohn–Sham_level_eV": {"r²SCAN": -0.49, "HSE06": -1.04, "DD-PBE0": -1.77, "HISS": -1.57, "HSE06, relaxed": -1.09}, "formation_energy_eV": {"r²SCAN": 4.3, "HSE06": 4.0, "DD-PBE0": 3.67, "HISS": 4.03, "HSE06, relaxed": 3.94}, "of_which_the_images'_correction_in_r²SCAN_eV": 0.05, "to_add_for_a_free_energy_eV": {"for its H, against 0.05 bar of H₂": {"100 °C": 0.28}, "note": "Those two gases can't be in equilibrium together. In H₂, water sets a far lower potential for O, which wasn't calculated."}}], "level_(+1/−1)_from_the_conduction_edge_eV": {"r²SCAN": 0.78, "HSE06": 0.6, "DD-PBE0": 0.26, "HISS": 0.28, "HSE06, relaxed": 0.55}, "that_level_with_the_lower_forms_one_hop_away_eV": {"r²SCAN": 1.13, "HSE06": 1.0, "DD-PBE0": 0.66, "HISS": 0.62, "HSE06, relaxed": 0.95}, "stable_charge_at_the_conduction_edge,_before_any_hop": {"r²SCAN": "+1", "HSE06": "+1", "DD-PBE0": "+1", "HISS": "+1", "HSE06, relaxed": "+1"}, "those_methods_agree_on_it": true, "formation_energy_of_this_site's_vacancy_with_no_H,_before_any_settling_elsewhere,_by_charge_eV": {"+2": {"r²SCAN": 3.23, "HSE06": 3.49, "DD-PBE0": 4.21, "HISS": 4.72, "HSE06, relaxed": 3.59}, "0": {"r²SCAN": 3.4, "HSE06": 3.25, "DD-PBE0": 3.29, "HISS": 3.73, "HSE06, relaxed": 3.26}}, "energy_of_filling_it_from_H₂,_for_each_H,_with_electrons_at_the_conduction_edge_eV": {"from charge 0 to +1": {"r²SCAN": -0.67, "HSE06": -0.46, "DD-PBE0": -0.15, "HISS": -0.27, "HSE06, relaxed": -0.42}, "from charge +2 to +1": {"r²SCAN": -0.5, "HSE06": -0.7, "DD-PBE0": -1.06, "HISS": -1.26, "HSE06, relaxed": -0.75}}, "repeats": [{"method": "Exact exchange with RPA correlation in our DFT code, on r²SCAN's orbitals, with a screening cutoff of 200 eV and at the same k-point and structures. The program warns of so coarse a mesh, but in one InGaZnO₄ cell a 2×2×2 one moved a level and two barriers by under 0.01 eV (about 1% of a barrier). The gap and the edge are G₀W₀'s, on r²SCAN, with a 2×2×2 mesh and a screening cutoff of 100 eV, and the images' correction is r²SCAN's.", "cell's_gap_eV": 2.6, "level_(+1/−1)_from_the_conduction_edge_eV": 0.24}], "note_on_the_runs": "A run of rough relaxations has up to four, with the time of all and the steps of the longest.", "run_times": ["rough r²SCAN relaxations of a search, in our DFT code, 39 runs (155 atoms): 73 to 1,986 s each on 4 vCPUs (AMD EPYC, Intel Xeon).", "relaxations with a learned potential, and not DFT, 2 runs (155 atoms): 6 to 9 s each on one shared H100.", "r²SCAN relaxation and single point, in our DFT code, 4 runs (155 atoms): 152 to 492 s each on 8 vCPUs (AMD EPYC, Intel Xeon).", "single points in HSE06, DD-PBE0, HISS, with the search for lower states, in our DFT code, 4 runs (155 atoms): 46 to 125 s each on one H100.", "HSE06 relaxation and single point, in our DFT code, 4 runs (155 atoms): 23 to 56 s each on one H100.", "r²SCAN force constants by finite differences, in our DFT code, 3 runs (155 atoms): 323 to 429 s each on 8 vCPUs (Intel Xeon).", "the molecule O₂ in each method, in our DFT code (2 atoms): 46 s on one H200.", "the molecule H₂ in each method, in our DFT code (2 atoms): 46 s on one H200.", "single point with r²SCAN, then GW, in our DFT code (155 atoms): 37 s on one H100.", "single point with r²SCAN, then the RPA, in our DFT code, 2 runs (155 atoms): 87 to 96 s each on one H100.", "single points in r²SCAN, HSE06, DD-PBE0, HISS, with the search for lower states, in our DFT code (155 atoms): 109 s on one H100.", "single points in HSE06, with the search for lower states, in our DFT code (155 atoms): 38 s on one H100."]}